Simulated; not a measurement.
{"formula": "(NH4)2PdCl6", "space_group": "Fm-3m", "property": "Bader charges", "method": {"name": "r²SCAN+rVV10, with Bader's analysis of the density", "program": "our DFT code", "known_error": "In our tests on over 100 crystals, our DFT code's and VASP's mean charges of an element differed by 0.01 e in the median, and by about 0.3 e at most, in perchlorates, where our DFT code's match a calculation with all the electrons."}, "notes": ["A Bader charge is not an oxidation state: in a salt it's usually smaller, and in an alloy it also counts how the atoms share the space.", "Our own script averages the atoms' charges, and gives any maximum of the density on a bond between two like atoms of a non-metal or metalloid to those atoms."], "caution": "The crystal's structure or ground state is in some doubt; see the notes after the results.", "values": {"mean_charges_e": {"N": -1.13, "H": 0.49, "Pd": 1.04, "Cl": -0.45}, "mean_basin_volumes_Å3": {"N": 14.4, "H": 2.8, "Pd": 12.5, "Cl": 27.4}}, "structure": {"cell": {"a": 9.697}, "sites": [["N", "8c", 0.25, 0.25, 0.25], ["H", "32f", 0.311, 0.311, 0.311], ["Pd", "4a", 0, 0, 0], ["Cl", "24e", 0.2401, 0, 0]], "relaxed_in": "r²SCAN+rVV10", "starting_structure": "a calculated one from the Materials Project"}, "ground_state": {"method": "r²SCAN+rVV10", "program": "our DFT code", "energy_above_hull_meV_per_atom": 5, "magnetic_order": "none"}, "notes_on_the_results": {"notes": ["The remaining notes are on the crystal's structure and ground state.", "The crystal lies 5 meV per atom above another structure of this formula, one from the Materials Project in space group P2_1/c.", "In our tests on crystals of molecules, so narrow a gap in r²SCAN+rVV10 was typically 25 to 40% narrower than HSE06's."]}, "run_times": {"this_property": ["Our DFT code, r²SCAN+rVV10 single point with Bader charges (17 atoms, 6×6×6 k-mesh): 10 s on 4 vCPUs (AMD EPYC)."]}}